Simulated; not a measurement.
{"formula": "Ag4Te2Se", "space_group": "C2/m", "property": "Bader charges", "method": {"name": "r²SCAN, with Bader's analysis of the density", "program": "our DFT code", "known_error": "In our tests on over 100 crystals, our DFT code's and VASP's mean charges of an element differed by 0.01 e in the median, and by about 0.3 e at most, in perchlorates, where our DFT code's match a calculation with all the electrons."}, "notes": ["Sites are numbered by element in the order of the structure's list, and are given only where an element's atoms differ by 0.05 e or more.", "A Bader charge is not an oxidation state: in a salt it's usually smaller, and in an alloy it also counts how the atoms share the space.", "Our own script averages the atoms' charges, and gives any maximum of the density on a bond between two like atoms of a non-metal or metalloid to those atoms.", "Electrons between the atoms, as in an electride, count as an atom's unless the density has a maximum there.", "The values leave out spin–orbit coupling.", "The remaining notes are on the crystal's structure and ground state.", "r²SCAN puts Cu's and Ag's filled d levels too high, so such a compound's gap is typically 0.6 to 1.1 eV too narrow, and can close."], "values": {"mean_charges_e": {"Ag": 0.24, "Te": -0.15, "Se": -0.65}, "charges_of_unlike_sites_e": {"Ag1": 0.2, "Ag2": 0.28}, "mean_basin_volumes_Å3": {"Ag": 20.2, "Te": 31.3, "Se": 25.9}}, "structure": {"cell": {"a": 12.485, "b": 4.528, "c": 7.283, "beta": 124.65}, "sites": [["Ag", "4i", 0.1652, 0, 0.8715], ["Ag", "4i", 0.3604, 0, 0.7832], ["Te", "4i", 0.3603, 0, 0.3871], ["Se", "2a", 0, 0, 0]], "relaxed_in": "r²SCAN", "starting_structure": "a calculated one from the Alexandria database"}, "ground_state": {"method": "r²SCAN", "program": "our DFT code", "energy_above_hull_meV_per_atom": 38, "magnetic_order": "none"}, "run_times": {"this_property": ["Our DFT code, r²SCAN single point with Bader charges (7 atoms, 576 k-points): 12 s on 16 vCPUs (AMD EPYC)."]}}